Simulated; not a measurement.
{"material": "amorphous As₁₀Se₆₀S₃₀", "nominal_atomic_percent": {"As": 10.0, "S": 30.0, "Se": 60.0}, "how_its_cells_were_made": "A learned potential (a NEP) cooled 6 melts of about 100 atoms (starting temperature 1200 K) at 0.7 K/ps, under 0.3 GPa, and another, PET-MAD, annealed them. VASP, in r²SCAN+rVV10 without spin, then relaxed each glass's atoms and volume at 0 K. The melts were cooled under a load, which was chosen to bring six trial glasses near their measured densities. So fast a quench leaves more disorder than a real glass has, and the composition may really crystallise or unmix.", "cell": "Number 4 of 6. One cell's values scatter about the glass's.", "atoms_in_the_cell": {"As": 10, "S": 30, "Se": 60}, "structure": {"method": "A learned potential's quench, last relaxed in r²SCAN+rVV10 by our DFT code.", "cubic_cell_side_angstrom": 14.317, "positions_angstrom": {"As": [[3.5, 13.97, 0.42], [11.93, 13.45, 12.84], [13.44, 12.43, 8.98], [5.18, 0.97, 8.53], [0.2, 10.1, 7.23], [10.4, 3.33, 13.65], [8.9, 8.91, 13.8], [9.07, 12.44, 0.05], [3.22, 12.95, 3.79], [5.41, 13.19, 11.54]], "S": [[10.03, 5.17, 0.66], [6.83, 0.63, 11.34], [0.63, 12.45, 11.98], [3.98, 2.93, 11.05], [6.71, 11.48, 10.67], [5.31, 6.77, 2.61], [9.86, 13.58, 10.26], [7.46, 1.84, 0.33], [9.83, 11.84, 2.16], [7.59, 7.4, 10.87], [0.18, 1.23, 6.73], [10.52, 6.72, 8.15], [0.44, 6.53, 7.11], [13.23, 10.07, 3.97], [11.79, 14.29, 0.69], [4.98, 3.12, 9.35], [1.19, 11.55, 8.7], [0.21, 3.63, 2.92], [7.37, 7.26, 13.97], [6.43, 9.25, 4.93], [1.72, 2.59, 3.7], [9.62, 9.97, 7.48], [12.98, 11.72, 6.87], [8.21, 8.38, 4.57], [13.15, 5.5, 6.37], [10.75, 11.52, 13.14], [3.49, 12.1, 1.72], [6.2, 7.7, 12.31], [1.96, 11.15, 12.82], [8.57, 6.43, 7.68]], "Se": [[12.21, 0.41, 4.26], [11.46, 8.46, 1.51], [8.99, 3.33, 10.17], [5.21, 6.93, 8.79], [10.09, 0.46, 12.04], [8.56, 11.91, 7.66], [3.9, 13.69, 9.73], [12.64, 2.12, 5.79], [12.44, 7.26, 14.06], [2.71, 3.88, 5.33], [12.4, 10.58, 10.16], [6.24, 10.85, 3.36], [5.49, 12.63, 4.67], [4.61, 6.01, 6.72], [2.39, 9.01, 9.94], [0.02, 1.48, 8.88], [0.98, 5.2, 1.47], [3.36, 6.88, 10.24], [12.81, 3.19, 13.53], [9.64, 3.3, 3.67], [0.92, 3.72, 8.96], [9.8, 4.77, 11.81], [3.44, 7.91, 5.84], [7.8, 1.31, 5.81], [2.2, 3.76, 0.07], [9.84, 9.75, 5.31], [6.45, 11.31, 8.5], [2.36, 10.86, 4.62], [3.55, 10.52, 11.39], [11.13, 4.69, 2.5], [1.21, 3.96, 11.24], [3.46, 7.95, 2.53], [4.64, 2.6, 5.38], [4.38, 4.64, 14.28], [7.38, 10.78, 14.1], [1.16, 0.28, 0.41], [9.13, 8.96, 11.38], [11.96, 12.46, 1.89], [1.41, 7.09, 5.12], [3.95, 0.63, 6.49], [11.2, 2.56, 9.46], [7.94, 4.6, 4.63], [6.58, 0.3, 1.64], [3.36, 8.64, 0.26], [0.73, 10.72, 2.89], [10.67, 13.28, 5.31], [13.32, 8.8, 8.9], [8.57, 13.85, 4.45], [11.54, 7.01, 6.14], [8.28, 4.36, 6.98], [1.22, 0.25, 12.38], [10.69, 0.57, 8.46], [7.6, 0.72, 8.07], [13.44, 4.91, 12.03], [1.76, 7.35, 13.44], [4.42, 1.16, 2.08], [14.11, 8.65, 13.16], [12.86, 7.98, 3.36], [4.98, 4.62, 2.23], [6.04, 2.08, 12.86]]}}, "density": {"method": "The volume that VASP's r²SCAN+rVV10 gave after the learned potential's quench.", "known_error": "It was about 4% under the measured density in 32 chalcogenide glasses and films.", "g_per_cm3": 3.65}, "thermal_conductivity": {"method": "Calculated by the harmonic theory of Allen and Feldman, in r²SCAN+rVV10 without spin, by our plane-wave PAW DFT code. That relaxed the cell's atoms again at its volume, to 0.003 eV/Å, and found its force constants by perturbation theory, at 300 eV and Γ. They were interpolated to 4×4×4 wavevectors, with the long-ranged forces of the Born charges. A mode's diffusivity sums its couplings to the others by the heat flux, and we gave that sum's delta function a Gaussian's standard deviation of 0.41 meV, which is four spacings of the lower half of the modes. The modes have Bose–Einstein statistics, and the structure is frozen at every temperature. Anharmonicity, the long free paths of sound waves, any electrons' heat and a film's interfaces are left out.", "known_error": "It usually reads low, and it failed its check on changes. For about 35 chalcogenide glasses and films at room temperature, it gave a median of about 0.75 of the measured value, and 0.6 to 1.15 for eight in ten. Most bulk selenides read about 0.7, as did Ge₂Sb₂Te₅, the best-measured film, while one laboratory's films and two Te-rich glasses mostly read high. It followed the changes among bulk Ge–Ga–Se glasses, but among like tellurides it did worse than assuming none. Other temperatures are unchecked, and many such glasses soften or crystallise below 600 K.", "cautions": ["Some of these results are doubtful; see the notes after them."], "at_300_k_w_per_m_k": 0.128, "along_x_y_and_z_at_300_k_w_per_m_k": [0.134, 0.107, 0.143], "by_temperature_w_per_m_k": {"100 K": 0.12, "150 K": 0.125, "200 K": 0.127, "250 K": 0.128, "300 K": 0.128, "400 K": 0.129, "500 K": 0.129, "600 K": 0.129}, "notes_on_the_results": {"cautions": ["In this cell, some interpolated modes away from Γ are imaginary, and are left out."]}}, "dielectric_response": {"method": "Perturbation theory in r²SCAN+rVV10 by our DFT code, on one shifted k-point, with the ions' part from the harmonic modes at Γ. One soft mode can dominate that part in a cell.", "known_error": "These weren't checked against measurements, and defect levels in a quenched cell's gap can inflate them. In 99 chalcogenide cells the electronic constant was a median 6% above that of a method in VASP, and the static one 9%.", "electronic_dielectric_constant": 6.81, "static_dielectric_constant": 8.49, "mean_born_charges_e": {"As": 1.5, "S": -0.46, "Se": -0.02}}, "run_times": ["r²SCAN+rVV10 relaxation, perturbation theory with a field and Allen–Feldman sums in our DFT code (100 atoms): 811 s on 16 vCPUs (AMD EPYC)."]}